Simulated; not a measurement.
{"formula": "Ba4YRu3O12", "space_group": "Cm", "property": "band gap and magnetic moments under pressure", "method": {"name": "r²SCAN, from cells of slightly less and more volume with the shape and atoms relaxed, at 0 K", "program": "dft", "known_error": "In our tests of r²SCAN on nine mostly stiff crystals without moments, the gap's dE/d ln V was on average 1.0 eV from the measured one and its dE/dP 7 meV per GPa, though a soft crystal's error per GPa can be many times that, and those tests say nothing of a magnet's slopes."}, "notes": ["The remaining notes are on the crystal's structure and ground state.", "The crystal's structure is within 0.1 Å of space group C2/m.", "r²SCAN can choose the wrong magnetic order, or give one to a crystal that really has none."], "caution": "Some of these results are doubtful; see the notes after them.", "values": {"gap_slope_with_pressure_meV_per_GPa": -2.3, "gap_slope_with_log_volume_eV": 0.28, "least_direct_gap_slope_with_log_volume_eV": 0.29, "log_moment_slope_with_log_volume": 0.71, "hydrostatic_bulk_modulus_GPa": 119}, "structure": {"cell": {"a": 10.228, "b": 5.876, "c": 10.216, "beta": 108.63}, "sites": [["Ba", "2a", 0, 0, 0], ["Ba", "2a", 0.1566, 0, 0.4605], ["Ba", "2a", 0.414, 0, 0.243], ["Ba", "2a", 0.5739, 0, 0.7069], ["Y", "2a", 0.2866, 0, 0.8531], ["Ru", "2a", 0.6956, 0, 0.0932], ["Ru", "2a", 0.7858, 0, 0.3516], ["Ru", "2a", 0.8778, 0, 0.6128], ["O", "2a", 0.073, 0, 0.7093], ["O", "2a", 0.5, 0, 0.9974], ["O", "2a", 0.6786, 0, 0.49], ["O", "2a", 0.895, 0, 0.2155], ["O", "4b", 0.1664, 0.2639, 0.2288], ["O", "4b", 0.2304, 0.2646, 0.9782], ["O", "4b", 0.3431, 0.2644, 0.727], ["O", "4b", 0.4079, 0.2694, 0.4763]], "relaxed_in": "r²SCAN", "starting_structure": "a guess, made by putting other elements into another crystal's structure, and relaxing or resizing it with learned potentials"}, "ground_state": {"method": "r²SCAN", "program": "dft", "energy_above_hull_meV_per_atom": 5, "band_gap_eV": 0.4, "magnetic_order": "antiferromagnetic"}, "notes_on_the_results": {"notes": ["With 2% less and more volume (steps of 0.02 in ln V), and the shape and atoms relaxed, in the same magnetic order, the pressure changes by +2.49 and −2.25 GPa, which is a bulk modulus of 119 GPa. Each 1% of volume changes a by 0.37%, b by 0.35% and c by 0.23%, and the angles too.", "The r²SCAN gap changes by −6 meV when squeezed and by +5 meV when stretched, so dE/d ln V is 0.28 eV and dE/dP is −2.3 meV per GPa.", "The gap stays direct, so the least direct gap has nearly the same slope.", "The integral of the spin density's size, which is 0.30 μB per atom, changes by −1.40% when squeezed and by +1.45% when stretched, so d ln m/d ln V is 0.71.", "Its elastic constants didn't settle whether the structure is mechanically stable, and these results are for it with its symmetry kept.", "A slope of under 1 eV in the volume is within the method's error, so even its sign is unsure.", "The remaining notes are on the crystal's structure and ground state.", "The crystal's relaxation began in space group R-3m with 20 atoms in the primitive cell, and didn't keep that symmetry.", "Without a U, the gap in r²SCAN of a compound with moments on an open d shell can be several times too narrow.", "The ground state leaves out spin–orbit coupling, which is strong on Ru, and can change or remove the moments, and with them the order and any gap."]}, "run_times": {"this_property": ["r²SCAN relaxation in a fixed cell, 9 runs (40 atoms, 80 k-points, spin-polarised): from 89 s (3 steps) to 9.0 min (6 steps) on 16 vCPUs, summing to 43 min.", "r²SCAN single point with band energies, 3 runs (40 atoms, 80 k-points, bands at 27 k-points, spin-polarised): 2.2 to 3.1 min each on 16 vCPUs (Intel Xeon), summing to 8.0 min.", "Together these used 14 vCPU-hours."]}}